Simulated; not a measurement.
{"formula": "Ra3Fe2AmO9", "space_group": "P-3m1", "property": "refractive index and optical absorption", "method": {"name": "r²SCAN+U by independent particles, moved to HSE06's gap, without excitons, local fields, phonons or spin–orbit coupling", "program": "dft", "known_error": "We have no test on magnets, and in our tests on 54 other crystals with direct gaps over 1.2 eV, it missed the refractive index measured below the gap by 3% on average."}, "notes": ["Spin–orbit coupling, which is left out, splits a partly filled f shell, and may change the gap and this spectrum markedly.", "HSE06 can hold up moments and open a false gap in a compound that is really a metal, as many with one d electron or a mixed valence are.", "The onsets share the error of HSE06's gap. We have no test on such magnets, and in our tests on four magnetic dioxides of actinides HSE06 missed the measured gap by 0.3 eV on average.", "The remaining notes are on the crystal's structure and ground state.", "Nearly all the compounds of Am and Ra from which the hull is built are copies of like elements' compounds, so a missing competing phase is likelier than usual.", "A partly filled 5f shell has several states in r²SCAN, and a calculation can end in one that is up to 0.1 eV per atom above the lowest, with another gap and another ranking of the magnetic orders. In our tests against measurement, r²SCAN bound trivalent americium too weakly, by about 0.8 eV for each Am atom, and tetravalent by 0.4. So it can make americium divalent where it really isn't.", "The ground state's moments on americium are the spins alone, without the orbital moments that spin–orbit coupling brings. In trivalent americium, the usual kind, the orbital moment cancels the spin, so americium may really have no moment.", "r²SCAN puts the filled 5f levels of americium too high and the empty ones too low, so the real gap may be much wider than r²SCAN's, as it was by 1.5 to 2 eV in our tests of three dioxides.", "r²SCAN+U can choose the wrong magnetic order, or give one to a crystal that really has none."], "caution": "Some of these results are doubtful; see the notes after them.", "values": {"refractive_index_at_long_wavelengths": 2.41, "electronic_permittivity": 5.79, "refractive_index_at_589_nm": 2.42, "refractive_index_at_589_nm_by_polarisation": {"across c": 2.23, "along c": 2.74}, "birefringence_at_long_wavelengths": 0.001, "birefringence_at_589_nm": 0.511, "abbe_number": null, "onset_of_direct_absorption_at_1_per_μm_eV": 1.89, "onset_above_band_gap_eV": 0.0, "onset_of_direct_absorption_at_10_per_μm_eV": 1.89, "direct_absorption_at_589_nm_per_μm": 1.5, "efficiency_of_an_ideal_solar_cell_0.5_μm_thick_by_direct_absorption_percent": 23.9}, "structure": {"cell": {"a": 5.875, "c": 7.233}, "sites": [["Ra", "1a", 0, 0, 0], ["Ra", "2d", "1/3", "2/3", 0.3253], ["Fe", "2d", "1/3", "2/3", 0.8568], ["Am", "1b", 0, 0, 0.5], ["O", "3e", 0.5, 0, 0], ["O", "6i", 0.1674, 0.8326, 0.6676]], "relaxed_in": "r²SCAN+U (U = 2.5 eV on Fe)", "starting_structure": "a guess, made by putting other elements into another crystal's structure, with its cell estimated from like compounds, by learned potentials and a fit to DFT's volumes"}, "ground_state": {"method": "r²SCAN+U", "program": "dft", "energy_above_hull_meV_per_atom": 31, "magnetic_order": "antiferromagnetic"}, "notes_on_the_results": {"notes": ["Every transition is moved up by 1.44 eV, which makes the least direct gap 1.89 eV, as in HSE06. That is also its band gap, to within 0.02 eV.", "The transition across r²SCAN+U's least direct gap is forbidden or nearly so: its Kane energy 2|p|²/m is under 0.01 eV. No transition at that point up to 3.0 eV higher has a mean Kane energy of 1 eV. But absorption is strong just above that gap, so the transition across the least direct gap doesn't describe the edge.", "Some polarisation reaches 1 per μm at 1.89 eV, and at 2.15 eV all of them do, a spread of 0.26 eV. By axis, it is first reached at 1.89 eV across c and 2.15 eV along c. In between, the strongest absorption falls back to 1.3 per μm, at 2.15 eV.", "Up to 9 eV, the mean ε₂, smoothed by 0.1 eV, has 5 peaks, of which the lowest in energy and the most prominent are 0.87 at 2.5 eV, 6.2 at 4.0 eV, 6.4 at 4.8 eV and 5.8 at 5.4 eV.", "Light of 589 nm lies above the direct gap, so the index there is the real part of a complex one, which we haven't tested and which can change fast with the wavelength. The mean index doesn't rise from 656 nm to 486, where it is 3.06 and 2.57, so it has no Abbe number.", "Sunlight (AM1.5G) offers 17.4 mA/cm² above the band gap of 1.88 eV, of which a film 500 nm thick on a mirror, with no reflection at its front, absorbs 16.4. With only the radiative loss of a perfect absorber with that gap, a film's efficiency would be 23.9%. That is as uncertain as the absorption near the edge.", "The shift exceeds the gap that it corrects, so the strength of the absorption near the edge is uncertain. Where that absorption is strong, the index is uncertain too, even at long wavelengths. In a magnet one shift for all transitions is crude, and those within an ion's own shell, which colour many such crystals, are missing. With Am, spin–orbit coupling could lower the edge by anything from almost nothing to about 1.2 eV, and no value from this spectrum is corrected for that. If p, d or f levels of Am form a band edge, spin–orbit coupling mixes them, which can brighten a weak or forbidden transition, though not one that parity forbids, and can shrink the spread between polarisations. r²SCAN+U misplaces the f levels of Am, so the transitions from or to them are unreliable.", "The remaining notes are on the crystal's structure and ground state.", "The ground state's band edges weren't searched for again with spin–orbit coupling, so its gap with that may be too wide."]}, "run_times": {"this_property": ["HSE06 single point with band energies, 2 runs (30 atoms, 9 k-points, bands at 2 k-points, spin-polarised): 9.5 to 12 min each on 32 vCPUs (Intel Xeon).", "PBEsol+U single point, 4 runs (30 atoms, 9 k-points, spin-polarised): 37 to 82 s each on 4 vCPUs (Intel Xeon), summing to 3.5 min.", "PBEsol+U search for the lowest filling of the orbitals (30 atoms, 9 k-points, spin-polarised, light settings): 6.3 min on 4 vCPUs (Intel Xeon).", "r²SCAN+U single point with independent-particle optics, 2 runs (30 atoms, 144 k-points, spin-polarised): 1.7 min (1 k-point for the optics, 109 empty bands) and 42 min (166 empty bands, k·p interpolation between the k-points) on 16 vCPUs (Intel Xeon).", "Together these used 24 vCPU-hours."]}}